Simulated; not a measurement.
{"material": "amorphous Al₈₂Sr₁₃Zr₅ oxide", "nominal_atomic_percent": {"Al": 33.33, "O": 59.35, "Sr": 5.28, "Zr": 2.03}, "how_its_cells_were_made": "The learned potential PET-MAD-S 1.6 cooled 6 melts of about 102 atoms (starting temperature 3300 to 3500 K) at 72 to 78 K/ps, with its pressure corrected to DFT's, to 45% of their starting temperature, and then to 300 K in a few ps. VASP, in r²SCAN+rVV10 without spin, then relaxed each glass's atoms and volume at 0 K. Springs kept the hot anions from pairing. So fast a quench leaves more disorder than a real glass has, and the composition may really crystallise or unmix.", "cell": "Number 1 of 6. One cell's values scatter about the glass's.", "atoms_in_the_cell": {"Al": 34, "O": 60, "Sr": 5, "Zr": 2}, "structure": {"method": "A learned potential's quench, last relaxed in r²SCAN+rVV10 by our DFT code.", "cubic_cell_side_angstrom": 10.751, "positions_angstrom": {"Al": [[3.37, 10.45, 10.56], [8.54, 9.18, 6.08], [1.25, 3.94, 6.64], [9.65, 2.77, 2.69], [9.81, 6.32, 5.55], [1.78, 2.92, 4.04], [9.72, 10.72, 8.61], [0.41, 5.97, 10.46], [6.28, 0.87, 9.91], [9.58, 8.02, 8.35], [8.32, 9.23, 0.05], [6.47, 5.96, 1.29], [9.22, 5.55, 2.62], [2.98, 0.3, 5.41], [7.5, 6.31, 9.32], [10.42, 0.65, 0.78], [4.7, 2.01, 7.43], [1.74, 1.38, 7.99], [3.86, 4.93, 8.27], [5.98, 10.05, 4.5], [7.65, 8.14, 3.0], [3.9, 4.88, 2.81], [2.03, 8.23, 5.3], [1.8, 9.38, 8.03], [1.47, 4.64, 1.85], [1.85, 10.56, 2.82], [3.63, 5.48, 5.53], [1.19, 6.58, 7.58], [10.08, 1.62, 5.92], [2.99, 7.31, 9.86], [5.72, 8.4, 10.08], [0.52, 3.14, 9.94], [8.75, 4.33, 6.88], [7.95, 3.7, 9.93]], "O": [[10.66, 6.48, 8.81], [0.18, 10.52, 2.26], [2.39, 4.24, 5.16], [8.14, 5.32, 5.57], [0.82, 1.61, 10.69], [9.65, 1.8, 4.13], [5.91, 7.55, 0.86], [8.63, 7.68, 9.88], [3.41, 7.21, 5.23], [4.8, 5.13, 4.26], [8.58, 9.57, 7.87], [4.77, 5.35, 6.87], [7.36, 5.25, 10.72], [6.76, 9.87, 10.29], [1.86, 9.02, 3.74], [2.15, 9.72, 6.31], [10.12, 6.37, 3.85], [2.39, 7.75, 8.23], [6.71, 2.54, 10.33], [0.48, 3.52, 2.85], [1.41, 4.45, 0.04], [8.29, 1.15, 8.73], [4.32, 10.36, 4.61], [8.47, 9.14, 1.79], [6.24, 7.36, 8.75], [0.8, 2.54, 5.63], [1.54, 7.29, 0.08], [3.85, 5.82, 9.75], [2.54, 5.97, 2.41], [9.16, 0.07, 5.67], [2.17, 1.1, 4.0], [2.89, 3.45, 2.53], [2.75, 10.13, 1.41], [7.91, 4.82, 8.37], [6.79, 9.74, 6.05], [7.72, 6.48, 2.47], [9.66, 3.67, 10.07], [7.02, 0.46, 3.67], [5.68, 0.76, 8.24], [5.26, 4.84, 1.73], [8.69, 2.61, 6.51], [2.26, 5.22, 7.45], [3.12, 1.42, 6.79], [10.44, 5.76, 1.33], [0.15, 9.18, 8.45], [8.48, 4.0, 2.7], [0.1, 0.86, 7.52], [4.16, 3.23, 8.54], [1.27, 3.04, 8.32], [9.14, 1.45, 1.67], [10.46, 4.92, 6.61], [6.1, 8.46, 3.72], [5.93, 2.17, 6.19], [4.66, 0.83, 10.69], [9.65, 10.3, 10.39], [0.72, 7.28, 6.03], [8.98, 7.51, 6.69], [2.39, 10.75, 9.01], [3.99, 8.78, 10.14], [8.73, 8.8, 4.28]], "Sr": [[3.98, 8.13, 2.63], [0.37, 7.96, 2.17], [6.72, 3.6, 4.37], [6.19, 7.07, 6.18], [4.33, 3.2, 0.2]], "Zr": [[8.91, 0.05, 3.43], [7.35, 0.9, 7.01]]}}, "density": {"method": "The volume that VASP's r²SCAN+rVV10 gave after the learned potential's quench.", "known_error": "It was 4% from the measured density (root mean square) in 45 oxide glasses and dense films.", "g_per_cm3": 3.34}, "thermal_conductivity": {"method": "Calculated by the harmonic theory of Allen and Feldman, in r²SCAN+rVV10 without spin, by our plane-wave PAW DFT code. That relaxed the cell's atoms again at its volume, to 0.003 eV/Å, and found its force constants by perturbation theory, at 500 eV and Γ. They were interpolated to 4×4×4 wavevectors, with the long-ranged forces of the Born charges. A mode's diffusivity sums its couplings to the others by the heat flux, and we gave that sum's delta function a Gaussian's standard deviation of 1.4 meV, which is four spacings of the lower half of the modes. The modes have Bose–Einstein statistics, and the structure is frozen at every temperature. Anharmonicity, the long free paths of sound waves, any electrons' heat and a film's interfaces are left out.", "known_error": "It usually reads low, and it failed its check on films. For about 55 bulk oxide glasses at room temperature, it gave a median 0.8 of the measured value, and 0.65 to 1.1 for eight in ten. About a quarter of those were measured as diffusivities, which we multiplied by our own heat capacities. For 19 oxide and nitride films the median was 0.8 too, but that range was 0.5 to 1.6, and it predicted the changes between one laboratory's films no better than assuming none. In–Zn and In–Ga–Zn oxides read 0.45 to 0.75, and no oxide of Hf or Zr could be checked. Other temperatures are nearly unchecked, and the cold values can be much lower still, as Si₃N₄'s was at 100 K.", "cautions": ["Some of these results are doubtful; see the notes after them."], "at_300_k_w_per_m_k": 1.14, "along_x_y_and_z_at_300_k_w_per_m_k": [1.02, 1.25, 1.14], "by_temperature_w_per_m_k": {"100 K": 0.479, "150 K": 0.722, "200 K": 0.905, "250 K": 1.04, "300 K": 1.14, "400 K": 1.27, "500 K": 1.34, "600 K": 1.39}, "notes_on_the_results": {"cautions": ["In this cell, some interpolated modes away from Γ are imaginary, and are left out."]}}, "dielectric_response": {"method": "Perturbation theory in r²SCAN+rVV10 by our DFT code, on a shifted 2×2×2 mesh, with the ions' part from the harmonic modes at Γ. One soft mode can dominate that part in a cell.", "known_error": "These weren't themselves checked against measurements. In 356 oxide cells both constants were a median 2% above those of a method in VASP, whose static constant erred by about 25% against measured oxides. That one was 1.6 to 1.8 times too high for five of nine films with much La or Zr, and only 0.4 to 0.6 of the four highest measured constants, those of Nb₂O₅, SrTa₂O₆, LaLuO₃ and a bismuth borate.", "electronic_dielectric_constant": 2.83, "static_dielectric_constant": 19.1, "mean_born_charges_e": {"Al": 2.66, "O": -1.85, "Sr": 2.47, "Zr": 4.1}}, "run_times": ["r²SCAN+rVV10 relaxation, perturbation theory with a field and Allen–Feldman sums in our DFT code (101 atoms): 389 s on 16 vCPUs (AMD EPYC)."]}